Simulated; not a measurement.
{"formula": "Ta2AlC", "space_group": "P6_3/mmc", "property": "relaxed structure and ground state", "method": {"name": "LDA", "program": "dft", "in_general": "The crystal is relaxed with density functional theory in a plane-wave PAW code, using LDA, the local density approximation, with spin. DFT starts from a learned potential's guess (PET-MAD or PET-OMat) where that lies near the starting structure, and from the starting structure too where the guess goes far. A few collinear magnetic orders are tried wherever a moment survives, and the relaxation keeps the starting symmetry unless such an order lowers it. All this is at 0 K, for perfectly ordered crystals, without zero-point energy, spin–orbit coupling, a Hubbard U or long-range dispersion forces.", "caveats": ["Its PAW files were made for PBE, and in tests two programs' LDA formation energies typically differed by 0.01 eV per atom, and by 0.02 in oxides."]}, "structure": {"cell": {"a": 3.049, "c": 13.748}, "sites": [["Ta", "4f", "1/3", "2/3", 0.5901], ["Al", "2c", "1/3", "2/3", 0.25], ["C", "2a", 0, 0, 0]], "relaxed_in": "LDA", "starting_structure": "a calculated one from the Materials Project", "before_relaxation": {"space_group": "P6_3/mmc", "cell": {"a": 3.08, "c": 13.933}, "sites": [["Ta", "4f", "1/3", "2/3", 0.5899], ["Al", "2c", "1/3", "2/3", 0.25], ["C", "2a", 0, 0, 0]]}}, "values": {"volume_Å3_per_atom": 13.83, "density_g_per_cm3": 12.03, "formation_energy_eV_per_atom": -0.583, "band_gap_eV": 0.0, "magnetic_order": "none"}, "notes_on_the_results": {"notes": ["Relaxed Ta₂AlC: space group P6_3/mmc, 8 atoms in the primitive cell, 13.83 Å³ per atom, 12.03 g/cm³", "Neighbours: Ta has 3 C at 2.15 Å, 3 Al at 2.82 Å and 9 Ta (3 at 3.04 and 6 at 3.05 Å). Al has 6 Ta at 2.82 Å and 6 Al at 3.05 Å [anticuboctahedron]. C has 6 Ta at 2.15 Å [CTa₆ octahedron].", "Formation energy: −0.583 eV per atom, from bcc Ta (space group Im-3m), fcc Al (space group Fm-3m) and graphite (space group P6_3/mmc).", "Magnetism: no moments. No lower state came from starting with parallel spins.", "Band gap (LDA): none, so it is a metal. The density of states at the Fermi level, averaged over about 0.1 eV, is 0.34 per eV per atom."]}, "run_times": {"this_calculation": ["LDA single point, 5 runs (8 atoms): from 3 s (128 k-points, spin-polarised) to 6 s (1,024 k-points) on 4 vCPUs (AMD EPYC), summing to 21 s.", "LDA relaxation, 2 runs (8 atoms): 7 s (432 k-points, 7 steps) and 11 s (1,024 k-points, 4 steps) on 4 vCPUs (AMD EPYC).", "LDA single point with band energies (8 atoms, 507 k-points, bands at 164 k-points): 6 s on 4 vCPUs (AMD EPYC).", "Together these used 3.0 vCPU-minutes."]}}